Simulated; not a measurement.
{"subject": "Segregation of Ni to the coincidence interface of Mo(110) with TiN(001)", "series": ["Guests at the coincidence interface of Mo(110) with TiN(001), in which the guest changes", "Ni at the interfaces of Mo (bcc), in which the other material or the faces that meet changes"], "method": "Plane-wave PAW r²SCAN, at a cutoff of 510 eV, with no spin–orbit coupling, zero-point energy or entropy. The periodic cell has 150 sites and one guest for every 0.84 nm² of the interface, 8.2 Å from its images. Its size is fixed, and its second interface, whose atoms are held, is 13.4 Å away across the Mo. The learned potential PET-MAD proposed forms at the interface from 26 starts. r²SCAN relaxed 6 of those forms, mostly the likeliest to be lowest. The perfect crystal, in a cell of 128 sites, was searched likewise. The starts had the guest both on sites and in holes, and an atom that it replaces goes to the perfect crystal. A guest beside a vacancy wasn't tried, and a large one may lie lower there. Nor was it tried on the sites of the TiN or inside that, where it may lie lower. Relaxations ran to 0.015 eV/Å, looser than the program's default, on 5 k-points with a Gaussian smearing of 0.25 eV. Each energy is a single point on 30 k-points, at a smearing of 0.15 eV, with a search for lower electronic states, extrapolated to no smearing. In those the program solves a few k-points and interpolates to the rest, which isn't its default, and the search's trials take a coarser mesh. The other cells' meshes are about as dense. The other methods are such single points on r²SCAN's lowest structures, scaled to their own volume of Mo: PBEsol (480 eV, lengths × 0.9932) and RPBE (480 eV, lengths × 1.008). Neighbours are an element's atoms up to 1.25 times as far as its nearest. A segregation energy is a form's energy less that of the guest's lowest form in the perfect crystal, so a negative one means that the interface binds it. Whether the guest would dissolve or precipitate isn't tested.", "known_errors": "In our tests on 6 cases at interfaces, twice the area moved the lowest segregation energy by 0.04 eV on average (8% of the mean size, and at most 0.11 eV), and the change in the work of separation by 0.07 eV on average (8% of the mean size, and at most 0.18 eV). Harder searches on other potentials found a form over 0.05 eV lower, in the bulk or at the interface, in none of 20 random cases, and on the faces in 4 of 20. None of those tests had a compound wire or SiO2. ", "lab_check": "Too few measurements could be compared to pass or fail our segregation energies at interfaces. Against the only one, a loosely measured enthalpy at Al's interface with Al₂O₃, r²SCAN bound the guest too weakly, by 57% of the measured size.", "clean_interface": {"method": "r²SCAN", "surface_cells_of_wire_and_partner": [12, 10], "angle_between_their_shortest_lattice_vectors_deg": 26.2, "wire_strain_percent": 0, "partner_principal_strains_percent": [-1.9, -4.1], "wire_thickness_A": 13.4, "partner_thickness_A": 8.8, "wire_atoms_in_a_full_layer": 12, "wire_atoms_added_at_the_interface": -2, "wires_outer_layers": [{"atoms": 10, "spacing_from_the_partners_first_layer_A": 2.15}], "pairs_across_the_interface": {"Mo-N": {"shortest_A": 2.19, "within_2.7_A": {"pairs_per_nm2": 11.9, "mean_A": 2.21}}, "Mo-Ti": {"shortest_A": 2.7, "within_3.77_A": {"pairs_per_nm2": 47.5, "mean_A": 2.96}}}, "parted_face": "The faces keep the interface's own arrangement or number of atoms, so they aren't both perfect.", "work_of_adhesion_against_a_perfect_face_J_m2": 2.2, "work_of_parting_one_layer_within_the_wire_J_m2": 5.0, "found_by": "learned potentials' searches over translations and the number of the wire's atoms, with the lowest forms relaxed in r²SCAN. The orientation and termination were chosen, and the interface was kept sharp."}, "in_the_perfect_crystal": [{"form": "in place of Mo", "r²SCAN": {"site_without_the_guest": {"neighbours": "14 Mo at a mean 2.91 Å", "Voronoi_volume_A3": 15.6}, "guest_to_neighbours_A": {"Mo": [2.73, 2.73, 2.73, 2.73, 2.73, 2.74, 2.74, 2.74, 3.09, 3.09, 3.1, 3.1, 3.1, 3.1]}, "guest_Voronoi_volume_A3": 15.5, "largest_move_of_the_host_A": 0.06, "guest_Bader_charge_e": -0.45, "guest_Hirshfeld_moment_muB": 0.0}, "PBEsol": {"guest_Hirshfeld_moment_muB": 0.0}, "RPBE": {"guest_Hirshfeld_moment_muB": 0.0}}], "at_the_interface": [{"form": "interstitial, 1.7 Å from the plane", "such_places_per_nm2": 1.19, "r²SCAN": {"nearest_site_of_the_clean_cell_A": 2.12, "guest_to_neighbours_A": {"Mo": [2.42, 2.45, 2.45, 2.46, 2.55, 2.56, 2.72, 2.73], "Ti": [2.55]}, "guest_Voronoi_volume_A3": 13.0, "largest_move_of_the_host_A": 0.35, "guest_Bader_charge_e": -0.99, "guest_Hirshfeld_moment_muB": 0.0, "segregation_energy_eV": -1.75}, "PBEsol": {"guest_Hirshfeld_moment_muB": 0.0}, "RPBE": {"guest_Hirshfeld_moment_muB": 0.0}}, {"form": "interstitial, 1.6 Å from the plane", "such_places_per_nm2": 2.37, "r²SCAN": {"nearest_site_of_the_clean_cell_A": 1.99, "guest_to_neighbours_A": {"Mo": [2.34, 2.4, 2.46, 2.53, 2.56, 2.56, 2.65, 2.87], "Ti": [2.58]}, "guest_Voronoi_volume_A3": 13.0, "largest_move_of_the_host_A": 0.42, "guest_Bader_charge_e": -0.98, "guest_Hirshfeld_moment_muB": 0.0, "segregation_energy_eV": -1.41}}, {"form": "in place of Mo, 1.1 Å from the plane", "such_places_per_nm2": 2.37, "r²SCAN": {"site_without_the_guest": {"neighbours": "1 N at a mean 2.19 Å, 7 Mo at a mean 2.89 Å and 4 Ti at a mean 2.94 Å", "Voronoi_volume_A3": 16.6}, "guest_off_that_site_A": 0.32, "guest_to_neighbours_A": {"N": [1.97], "Mo": [2.59, 2.64, 2.89, 2.92, 2.96, 3.15, 3.2], "Ti": [2.72, 2.78, 2.85, 2.86]}, "guest_Voronoi_volume_A3": 15.9, "largest_move_of_the_host_A": 0.13, "guest_Bader_charge_e": -0.43, "guest_Hirshfeld_moment_muB": 0.0, "segregation_energy_eV": -0.95}}, {"form": "in place of Mo, 1.0 Å from the plane", "such_places_per_nm2": 2.37, "r²SCAN": {"site_without_the_guest": {"neighbours": "1 N at a mean 2.20 Å, 6 Mo at a mean 2.77 Å and 4 Ti at a mean 2.95 Å", "Voronoi_volume_A3": 15.9}, "guest_to_neighbours_A": {"N": [1.98], "Mo": [2.56, 2.63, 2.75, 2.92, 2.93, 2.93], "Ti": [2.64, 2.67, 2.88, 2.92]}, "guest_Voronoi_volume_A3": 15.0, "largest_move_of_the_host_A": 0.15, "guest_Bader_charge_e": -0.46, "guest_Hirshfeld_moment_muB": 0.0, "segregation_energy_eV": -0.83}}, {"form": "interstitial, 1.5 Å from the plane", "such_places_per_nm2": 2.37, "r²SCAN": {"nearest_site_of_the_clean_cell_A": 1.52, "guest_to_neighbours_A": {"Mo": [2.34, 2.35, 2.48, 2.49, 2.56, 2.61, 2.88], "Ti": [2.45], "N": [3.15, 3.29, 3.29, 3.45]}, "guest_Voronoi_volume_A3": 13.4, "largest_move_of_the_host_A": 0.84, "guest_Bader_charge_e": -0.97, "guest_Hirshfeld_moment_muB": 0.0, "segregation_energy_eV": -0.58}}, {"form": "interstitial, 1.5 Å from the plane", "such_places_per_nm2": 2.37, "r²SCAN": {"nearest_site_of_the_clean_cell_A": 1.41, "guest_to_neighbours_A": {"Mo": [2.31, 2.38, 2.5, 2.57, 2.62, 2.67, 2.76], "Ti": [2.45], "N": [3.12, 3.24, 3.42, 3.54]}, "guest_Voronoi_volume_A3": 13.6, "largest_move_of_the_host_A": 1.02, "guest_Bader_charge_e": -0.95, "guest_Hirshfeld_moment_muB": 0.0, "segregation_energy_eV": -0.56}}], "lowest_form": {"segregation_energy_eV": {"r²SCAN": -1.75, "PBEsol": -1.81, "RPBE": -1.56}, "agreement": "The methods agree on the sign. In r²SCAN, PBEsol and RPBE the interface binds the guest. They span 0.25 eV, or 14% of the largest."}, "cohesion": {"method": "The cell is parted between its two materials by 13 Å of vacuum, with a dipole correction, and relaxed. The change in the work of separation is the guest's energy on the faces less that in its lowest form at the interface (Rice and Wang's measure), so a positive one strengthens it and a negative one embrittles it. This is ideal brittle parting, with no plasticity, and it matters only as far as the guest gathers there. r²SCAN relaxed 6 of the potential's forms on the faces. The two materials stay joined at the cell's second interface.", "lab_check": "This sort missed its lab check, of the sign of a guest's effect on adhesion. With the guest in the lowest form that counted on either face, r²SCAN (in some cases r²SCAN+rVV10) had the right sign in 12 of 13 cases where it lowers a measured adhesion, and in 6 of 11 where it raises one (3 of 11 before we found values on oxides' faces unsound, and stopped counting them). With the guest kept on the wire's face those were 9 of 13 and 9 of 11. Most of the measurements are loose, and a bare face can be far more reactive than a real one.", "doubts": ["Some of these results are doubtful; see the notes after them."], "with_the_guest_on_the_face_of_the_wire": {"form": "added, 0.3 Å beneath the outermost plane of the face of Mo", "r²SCAN": {"guest_to_neighbours_A": {"Mo": [2.45, 2.53, 2.72, 2.73, 2.83, 2.84, 2.91, 2.94, 3.04]}, "largest_move_of_the_host_A": 0.13, "guest_Bader_charge_e": -0.65, "guest_Hirshfeld_moment_muB": 0.0, "change_in_work_function_eV": 0.1, "segregation_energy_eV": -2.16}, "PBEsol": {"guest_Hirshfeld_moment_muB": 0.0}, "RPBE": {"guest_Hirshfeld_moment_muB": 0.0}, "change_in_work_of_separation_eV_per_guest": {"r²SCAN": -0.42, "PBEsol": -0.34, "RPBE": -0.43}, "at_this_coverage": {"r²SCAN": {"J_m2": -0.08, "percent_of_the_clean_work": -2.7}}, "agreement": "The methods agree on the sign. In r²SCAN, PBEsol and RPBE it lowers the work of separation of the interface. They span 0.09 eV, or 21% of the largest."}, "with_the_guest_on_the_face_of_the_other_material": {"form": "added, 1.7 Å beyond the outermost plane of the face of TiN", "r²SCAN": {"guest_to_neighbours_A": {"N": [1.85], "Ti": [2.53, 2.57, 2.98, 3.01]}, "largest_move_of_the_host_A": 0.11, "guest_Bader_charge_e": -0.29, "guest_Hirshfeld_moment_muB": 0.77, "change_in_work_function_eV": 0.73, "segregation_energy_eV": 1.4}, "PBEsol": {"guest_Hirshfeld_moment_muB": 0.39}, "RPBE": {"guest_Hirshfeld_moment_muB": 0.5}, "change_in_work_of_separation_eV_per_guest": {"r²SCAN": 3.14, "PBEsol": 3.42, "RPBE": 2.93}, "at_this_coverage": {"r²SCAN": {"J_m2": 0.6, "percent_of_the_clean_work": 20.1}}, "agreement": "The methods agree on the sign. In r²SCAN, PBEsol and RPBE it raises the work of this parting, which isn't the easiest. They span 0.49 eV, or 14% of the largest."}, "notes_on_the_results": {"doubts": ["Relaxed again without the guest, the host of the form on the Mo ends in another form, 1.51 eV below the clean parted cell in r²SCAN. The guest's energies there count from that host. If it takes that form only once the guest has gone, they're too high by as much.", "So its faces are metastable, and the value of a guest that disturbs them is unsure by up to about 1.6 eV."]}}, "structure": {"about": "The lowest form at the interface, relaxed in r²SCAN, in Å, from the guest outwards. The interface is normal to z.", "cell": [[8.186, 0.0, 0.0], [1.819, 10.29, 0.0], [0.0, 0.0, 22.202]], "atoms": "Ni 0.00 0.00 0.00; Mo -1.00 -1.41 -1.69; Mo 1.02 1.47 -1.67; Mo 0.51 -2.32 0.60; Mo -0.41 2.34 0.62; Mo -2.49 0.02 0.53; Ti 0.02 0.02 2.55; Mo 2.50 0.06 0.53; Mo 1.79 -1.22 -1.65; Mo -1.76 1.28 -1.65; N -2.04 0.02 2.69; N 2.08 0.03 2.69; N 0.09 -2.04 2.72; N -0.05 2.08 2.74; Mo 0.01 0.03 -3.86; Ti -1.97 -2.04 2.69; Ti 2.02 2.08 2.69; Ti 2.13 -2.06 2.74; Ti -2.09 2.11 2.74; Mo -3.65 -1.23 -1.65; Mo 0.00 -3.87 -1.61; Mo 3.67 1.30 -1.65; Mo 0.02 3.94 -1.61; Mo -1.68 -4.04 0.66; Mo 1.71 4.07 0.66; Mo 0.91 -2.55 -3.85; Mo -2.71 0.03 -3.87; Mo -0.89 2.61 -3.85; Mo 2.74 0.03 -3.86; N 0.02 0.02 4.80; Mo -4.27 -2.34 0.57; Ti -4.08 0.02 2.74; Mo 2.74 -3.76 -1.62; Mo -2.72 3.83 -1.63; Mo 4.32 2.39 0.58; Mo -1.81 -2.55 -3.89; Ti 0.12 -4.12 2.82; Mo 2.02 -4.54 0.69; Mo -1.97 4.57 0.69; Mo 1.84 2.61 -3.89; Ti -0.08 4.17 2.82; Mo -2.82 -3.87 -1.66; Mo 2.84 3.93 -1.67; Ti -2.02 0.02 4.81; Ti 2.06 0.03 4.82; Ti 0.07 -2.02 4.85; Ti -0.03 2.07 4.85; N -4.02 -2.05 2.76; N -1.92 -4.07 2.82; N 4.07 2.10 2.77; N 1.97 4.12 2.82; N 2.16 -4.12 2.86; N -2.12 4.17 2.86; N -1.98 -2.03 4.84; N 2.02 2.08 4.85; N 2.11 -2.03 4.89; N -2.07 2.08 4.89; Mo 3.62 -2.54 -3.87; Mo -3.60 2.60 -3.87; Mo -0.89 -1.26 -6.09; Mo 0.92 1.32 -6.09; N -4.07 0.03 4.87; Ti -3.98 -4.08 2.82; N 0.11 -4.09 4.93; Ti 4.02 4.13 2.83; N -0.07 4.14 4.94; Mo -0.90 -5.12 -3.84; Mo 1.81 -1.25 -6.09; Mo -1.78 1.31 -6.09; Ti -4.03 -2.03 4.88; Mo 1.83 -5.11 -3.86; Ti -1.93 -4.07 4.92; Ti 4.07 2.08 4.88; Ti 1.97 4.13 4.92; Ti 2.15 -4.10 4.95; Ti -2.11 4.15 4.95; Ti 0.02 0.03 7.01; Mo -3.61 -1.26 -6.08; Mo 0.01 -3.83 -6.09; Mo 3.64 1.32 -6.08; Mo 0.02 3.89 -6.09; N -2.03 0.03 7.00; N 0.06 -2.03 7.01; N 2.07 0.03 7.00; N -0.03 2.08 7.01; Mo -3.63 -5.11 -3.86; N -3.98 -4.09 4.94; Ti -1.99 -2.02 7.02; Ti 2.03 2.07 7.02; N 4.02 4.14 4.94; Ti 2.12 -2.02 7.07; Ti -2.08 2.07 7.08; Mo -2.71 -3.83 -6.08; Mo 2.74 -3.83 -6.08; Mo -2.71 3.88 -6.08; Mo 2.74 3.89 -6.08; Ti -4.07 0.03 7.05; Ti 0.11 -4.08 7.10; Ti -0.08 4.13 7.10; N -4.03 -2.03 7.06; Mo 0.02 0.03 -8.38; N -1.94 -4.09 7.07; N 4.07 2.08 7.06; N 1.98 4.14 7.07; N 2.16 -4.08 7.10; N -2.12 4.14 7.10; Mo -2.70 0.07 -8.28; Mo 2.73 -0.01 -8.28; Mo 0.93 -2.57 -8.33; Mo -0.90 2.63 -8.33; Mo -1.78 -2.55 -8.34; Mo 1.81 2.60 -8.34; N 0.02 0.03 9.02; Ti -3.99 -4.08 7.08; Ti 4.03 4.13 7.08; Ti 0.07 -1.98 9.15; Ti -0.04 2.03 9.15; Mo 3.65 -2.52 -8.27; Mo -3.62 2.58 -8.27; Ti -2.06 -0.03 9.19; Ti 2.10 0.09 9.19; N -1.98 -2.03 9.08; N 2.01 2.08 9.08; N 2.09 -1.98 9.24; N -2.05 2.03 9.24; Mo -0.89 -5.12 -8.35; Mo 1.80 -5.11 -8.29; N -4.08 0.03 9.20; N 0.10 -4.06 9.27; N -0.06 4.11 9.27; Ti -1.91 -4.07 9.19; Ti 1.95 4.12 9.19; Ti 2.11 -4.12 9.25; Ti -4.07 -2.08 9.29; Ti -2.08 4.17 9.25; Ti 4.10 2.13 9.29; Mo -3.59 -5.12 -8.29; Mo -0.92 -1.25 -10.46; Mo 0.95 1.31 -10.46; Mo 1.81 -1.37 -10.62; Mo -1.78 1.43 -10.62; N -3.98 -4.08 9.28; N 4.01 4.14 9.28; Mo -3.57 -1.19 -10.41; Mo 3.60 1.24 -10.41; Mo 2.81 -3.82 -10.36; Mo -2.78 3.87 -10.36; Mo 0.02 -3.89 -10.73; Mo 0.01 3.95 -10.73; Mo -2.78 -3.82 -10.44; Mo 2.82 3.88 -10.44"}, "run_times": ["relaxations with the learned potential PET-MAD, which propose the guest's sites, 3 runs (128 to 150 atoms): 146 to 222 s each on 16 vCPUs (AMD EPYC, Intel Xeon).", "r²SCAN relaxation, 5 runs (128 to 150 atoms): 151 to 946 s each on 8 vCPUs (AMD EPYC, Intel Xeon).", "r²SCAN relaxation, 8 runs (128 to 151 atoms): 503 to 1,752 s each on 16 vCPUs (AMD EPYC, Intel Xeon).", "r²SCAN single point, with a search for lower electronic states, in the DFT code, 2 runs (128 to 150 atoms): 35 to 75 s each on one H200.", "r²SCAN single point, with a search for lower electronic states, in the DFT code, 11 runs (128 to 151 atoms): 34 to 73 s each on one H100.", "PBEsol stresses of the perfect crystal, for its lattice, in the DFT code (1 atoms): 5 s on 16 vCPUs (AMD EPYC).", "PBEsol single point, with a search for lower electronic states, in the DFT code, 6 runs (128 to 151 atoms): 33 to 54 s each on one H100.", "PBEsol single point, with a search for lower electronic states, in the DFT code (128 atoms): 269 s on 16 vCPUs (AMD EPYC).", "RPBE stresses of the perfect crystal, for its lattice, in the DFT code (1 atoms): 4 s on 16 vCPUs (AMD EPYC).", "RPBE single point, with a search for lower electronic states, in the DFT code, 6 runs (128 to 151 atoms): 21 to 60 s each on one H100.", "RPBE single point, with a search for lower electronic states, in the DFT code (128 atoms): 164 s on 16 vCPUs (AMD EPYC).", "r²SCAN single point, with a search for lower electronic states, in the DFT code (150 atoms): 787 s on 16 vCPUs (AMD EPYC).", "PBEsol single point, with a search for lower electronic states, in the DFT code, 2 runs (150 atoms): 24 to 35 s each on one H200.", "RPBE single point, with a search for lower electronic states, in the DFT code, 2 runs (150 atoms): 24 to 41 s each on one H200.", "r²SCAN relaxation (150 atoms): 21 s on one H200.", "r²SCAN relaxation, 8 runs (150 to 151 atoms): 21 to 66 s each on one H100."]}